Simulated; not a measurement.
{"formula": "Na3Li3MnCl8", "space_group": "R-3m", "property": "effective masses", "method": {"name": "r²SCAN+U without spin–orbit coupling or phonons, as the bare bands' conductivity masses, averaged over each edge's carriers at 300 K", "program": "The DFT code and BoltzTraP2 26.3.1"}, "notes": ["A carrier's mass is the harmonic mean over directions.", "The distance to the next band is the least at one k-point, among the states within 0.1 eV of the edge.", "The masses are averaged over magnetic domains.", "The moments are held in their order, which a real crystal may have lost at 300 K. Another order, even of nearly the same energy, can halve or double a heavy mass.", "These masses can depend strongly on the U, and with the same U two codes differed by a quarter in one of our tests. Real carriers in such a crystal may hop as small polarons, which are left out.", "The remaining notes are on the crystal's structure and ground state.", "In our tests on five chlorides and bromides, the gap in r²SCAN with a U was up to 1.5 eV too narrow.", "r²SCAN+U can choose the wrong magnetic order, or give one to a crystal that really has none."], "caution": "Some of these results are doubtful; see the notes after them.", "values": {"electron_mass_mₑ": 18, "electron_masses_by_direction_mₑ": {"in the ab plane": 16, "along c": 25}, "electron_density_of_states_mass_mₑ": 10, "effective_density_of_conduction_states_at_300_K_per_cm3": 8e+20, "distance_to_the_next_conduction_band_of_its_spin_eV": 0.0, "hole_mass_mₑ": 2.9, "hole_masses_by_direction_mₑ": {"in the ab plane": 2.5, "along c": 4.3}, "hole_density_of_states_mass_mₑ": 3.8, "effective_density_of_valence_states_at_300_K_per_cm3": 1.9e+20, "distance_to_the_next_valence_band_of_its_spin_eV": 0.09}, "structure": {"cell": {"a": 7.493, "c": 19.071}, "sites": [["Na", "9d", 0.5, 0, 0.5], ["Li", "9e", 0.5, 0, 0], ["Mn", "3a", 0, 0, 0], ["Cl", "6c", 0, 0, 0.2569], ["Cl", "18h", 0.1633, 0.8367, 0.0745]], "relaxed_in": "r²SCAN+U (U = 1.7 eV on Mn)", "starting_structure": "a calculated one from the Alexandria database"}, "ground_state": {"method": "r²SCAN+U", "program": "dft", "energy_above_hull_meV_per_atom": 9, "magnetic_order": "antiferromagnetic"}, "notes_on_the_results": {"notes": ["The magnetic cell is twice as large as the crystal's primitive cell. That folds the bands, so the next band can be the same one, brought from another wavevector.", "The remaining notes are on the crystal's structure and ground state.", "The spins lie 7.5 Å or more apart and hardly couple, so they would be paramagnetic at all but the lowest temperatures."], "on_the_method": {"known_error": "We have no test on magnets or on bands as narrow as its electrons', whose masses depend strongly on the functional and the U, and whose real carriers often hop as small polarons."}}, "run_times": {"this_property": ["r²SCAN+U single point with band energies, 6 runs (30 atoms, 64 k-points, spin-polarised): from 35 s (bands at 2 k-points) to 2.8 min (bands at 320 k-points) on 16 vCPUs (Intel Xeon), summing to 11 min.", "BoltzTraP2, band interpolation and Boltzmann transport (30 atoms, 12 bands, 440 irreducible k-points): 6 s on 4 vCPUs (AMD EPYC).", "Together these used 2.9 vCPU-hours."]}}